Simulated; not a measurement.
{"formula": "GeSe2", "space_group": "I-42d", "property": "Bader charges", "method": {"name": "r²SCAN+rVV10, with Bader's analysis of the density", "program": "our DFT code", "known_error": "In our tests on over 100 crystals, our DFT code's and VASP's mean charges of an element differed by 0.01 e in the median, and by about 0.3 e at most, in perchlorates, where our DFT code's match a calculation with all the electrons."}, "notes": ["A Bader charge is not an oxidation state: in a salt it's usually smaller, and in an alloy it also counts how the atoms share the space.", "Our own script averages the atoms' charges, and gives any maximum of the density on a bond between two like atoms of a non-metal or metalloid to those atoms.", "The remaining notes are on the crystal's structure and ground state.", "The gap in r²SCAN+rVV10 is typically 20 to 30% too narrow, by our tests."], "values": {"mean_charges_e": {"Ge": 1.01, "Se": -0.5}, "mean_basin_volumes_Å3": {"Ge": 15.7, "Se": 32.6}}, "structure": {"cell": {"a": 5.798, "c": 9.629}, "sites": [["Ge", "4a", 0, 0, 0], ["Se", "8d", 0.2474, 0.25, 0.125]], "relaxed_in": "r²SCAN+rVV10", "starting_structure": "a calculated one from the Materials Project"}, "ground_state": {"method": "r²SCAN+rVV10", "program": "our DFT code", "energy_above_hull_meV_per_atom": 0, "magnetic_order": "none"}, "run_times": {"this_property": ["Our DFT code, r²SCAN+rVV10 single point with Bader charges (6 atoms, 245 k-points): 9 s on 4 vCPUs (AMD EPYC)."]}}